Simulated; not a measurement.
{"formula": "TiPd5Al4", "space_group": "P4/mmm", "property": "altermagnetism and spin splitting", "method": {"name": "r²SCAN", "program": "dft", "known_error": "Its classing of a given order agreed with a second analysis for all 137 antiferromagnets in our tests, so it is as sure as the calculated order and structure."}, "notes": ["The remaining notes are on the crystal's structure and ground state.", "r²SCAN can give a metal moments that are too large, or that the real one lacks, and can choose the wrong order."], "caution": "The crystal's structure or ground state is in some doubt; see the notes after the results.", "values": {"is_altermagnet": false, "largest_spin_moment_within_a_sphere_μB": 0.76}, "structure": {"cell": {"a": 2.992, "c": 16.195}, "sites": [["Ti", "1a", 0, 0, 0], ["Pd", "1d", 0.5, 0.5, 0.5], ["Pd", "2h", 0.5, 0.5, 0.1148], ["Pd", "2h", 0.5, 0.5, 0.3054], ["Al", "2g", 0, 0, 0.2073], ["Al", "2g", 0, 0, 0.4027]], "relaxed_in": "r²SCAN", "starting_structure": "a calculated one from the Alexandria database"}, "ground_state": {"method": "r²SCAN", "program": "dft", "energy_above_hull_meV_per_atom": 36, "magnetic_order": "antiferromagnetic", "kind_of_order_is_decided_in_this_method": false}, "notes_on_the_results": {"notes": ["In the calculated order, spins are parallel out to 16.11 Å, and opposed in all of the Ti–Ti pairs at 16.20 Å and in all at 16.47 Å. The real crystal's pattern can be another.", "It isn't an altermagnet, since a translation takes one spin's atoms to the other's, which makes the two spins' bands the same at every k-point. None of the orders that were searched is one.", "The remaining notes are on the crystal's structure and ground state.", "The magnetic order is undecided, since the lowest states are too close to rank with confidence."]}}